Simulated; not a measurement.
{"formula": "Ni4Cu", "space_group": "I4/m", "property": "magnetocrystalline anisotropy and orbital moments", "method": {"name": "r²SCAN with spin–orbit coupling, in the projected form, by second variation, summed by tetrahedra, without the spins' canting", "program": "dft", "known_error": "On 20 ferromagnetic metals in our tests, given their measured structures and orders, it had the measured easy direction for 16 and the anisotropy constant within a factor of two for 10, but another order can reverse its sign. r²SCAN has no unique form for spins that can tilt. On 60 random magnets with small cells, in the DFT code but with smearing, older PAW data and coarser k-meshes, the spin–orbit part in its multicollinear form, which we trust less, differed from the projected form's by a median of 21%, and had the other sign for 6."}, "notes": ["The anisotropy field is 2K/M, the magnetic hardness is √(K/μ₀M²), and the bound on the energy product is for a coercivity as large as that field.", "The anisotropy is for 0 K, and includes the dipolar energy. We haven't tested the orbital moments against measurements.", "The remaining notes are on the crystal's structure and ground state.", "r²SCAN can give a metal moments that are too large, or that the real one lacks, and can choose the wrong order."], "values": {"anisotropy_constant_MJ_per_m3": 0.28, "anisotropy_energy_meV_per_magnetic_atom": 0.023, "easy_axis": "c", "direction_is_clear_of_the_k_point_error": true, "anisotropy_field_T": 1.2, "magnetic_hardness_parameter": 1.02, "bound_on_the_energy_product_kJ_per_m3": 68, "spin_magnetisation_T": 0.58, "orbital_moments_μB": {"spins along c": {"Ni": 0.05}, "spins along a": {"Ni": 0.048}}}, "structure": {"cell": {"a": 5.523, "c": 3.501}, "sites": [["Ni", "8h", 0.1978, 0.4005, 0], ["Cu", "2a", 0, 0, 0]], "relaxed_in": "r²SCAN", "starting_structure": "a calculated one from the Alexandria database"}, "ground_state": {"method": "r²SCAN", "program": "dft", "energy_above_hull_meV_per_atom": 35, "magnetic_order": "ferromagnetic"}, "notes_on_the_results": {"notes": ["Spin–orbit coupling is added to the collinear state by second variation. In r²SCAN the spin moments within atomic spheres are Ni 0.73 μB.", "The easy axis is c. Spins at right angles to it, along a, cost 0.0233 meV per magnetic atom more, so K = 0.280 MJ/m³, to within about 0.019 from the k-points and how they are summed.", "In meV per magnetic atom, the energy along a less that along c is made of +0.0261 from spin–orbit coupling in second variation with smearing, −0.0030 from removing the smearing and +0.0002 from the dipolar fields between the atoms (without a sample's shape). Half the change in each element's spin–orbit energy is Ni +0.0203, Cu +0.0055. That splits what two elements cause together equally between them, and would add up to the first part if second order were exact.", "Orbital moments are means over a site's atoms, projected on orthogonalised (Löwdin) atomic orbitals, in second variation, and positive where parallel to the atom's spin.", "The dipolar part is summed over the spin density of the run without spin–orbit coupling. It leaves out each atom's field on itself, taking an atom to be all the points that lie nearest to it.", "In its projected form, r²SCAN sees the spin density only along the direction that is being tested, so a tilt of the spins away from that direction has no exchange field. Symmetry lets the spins cant when they lie along some of these directions. The projected form leaves out the energy of that canting, which can exceed the whole anisotropy, and reverse its sign.", "The finest k-mesh has 9,720 points. The directions' energies are summed on it by tetrahedra, which have no smearing but converge more slowly with the k-mesh. The density, the spin and orbital moments and the elements' shares have a Gaussian smearing of 0.1 eV. The PAW data and the cutoff, of 528 eV, are the defaults of the DFT code."]}, "run_times": {"this_property": ["r²SCAN single point (5 atoms, 1,215 k-points, spin-polarised): 26 s on 4 vCPUs (Intel Xeon).", "NumPy and SciPy, dipolar sum over the spin density: 2 s on 4 vCPUs (Intel Xeon).", "r²SCAN single point with force-theorem magnetic anisotropy, continued from the converged state (5 atoms, 1,215 k-points, 9,720-point k-mesh for the non-self-consistent bands, spin-polarised): 3.9 min on 4 vCPUs (Intel Xeon).", "Together these used 18 vCPU-minutes."]}}